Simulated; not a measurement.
{"formula": "SrBi2O6", "space_group": "P-31m", "property": "relaxed structure and ground state", "method": {"name": "LDA", "program": "dft", "in_general": "The crystal is relaxed with density functional theory in a plane-wave PAW code, using LDA, the local density approximation, with spin. DFT starts from a learned potential's guess (PET-MAD or PET-OMat) where that lies near the starting structure, and from the starting structure too where the guess goes far. A few collinear magnetic orders are tried wherever a moment survives, and the relaxation keeps the starting symmetry unless such an order lowers it. All this is at 0 K, for perfectly ordered crystals, without zero-point energy, spin–orbit coupling, a Hubbard U or long-range dispersion forces.", "caveats": ["Its PAW files were made for PBE, and in tests two programs' LDA formation energies typically differed by 0.01 eV per atom, and by 0.02 in oxides."]}, "structure": {"cell": {"a": 5.531, "c": 5.223}, "sites": [["Sr", "1a", 0, 0, 0], ["Bi", "2d", "1/3", "2/3", 0.5], ["O", "6k", 0.3689, 0, 0.2779]], "relaxed_in": "LDA", "starting_structure": "a measured one from the Crystallography Open Database", "before_relaxation": {"space_group": "P-31m", "cell": {"a": 5.541, "c": 5.34}, "sites": [["Sr", "1a", 0, 0, 0], ["Bi", "2d", "1/3", "2/3", 0.5], ["O", "6k", 0.3722, 0, 0.2764]]}}, "values": {"volume_Å3_per_atom": 15.38, "density_g_per_cm3": 7.22, "formation_energy_eV_per_atom": -1.639, "band_gap_eV": 1.35, "least_direct_gap_eV": 1.65, "magnetic_order": "none"}, "measured": ["Measured at an unlisted temperature: a = 5.541 Å and c = 5.340 Å (Kumada et al., Journal of Asian Ceramic Societies 2, 150, 2014; COD 1544910). The relaxed volume is 2.5% smaller. In the measured cell, the relaxed fractional coordinates put every atom within 0.02 Å of its measured place."], "notes_on_the_results": {"notes": ["Relaxed SrBi₂O₆: space group P-31m, 9 atoms in the primitive cell, 15.38 Å³ per atom, 7.22 g/cm³", "Neighbours: Sr has 6 O at 2.50 Å [SrO₆ octahedron]. Bi has 6 O at 2.10 Å [BiO₆ octahedron, angles 81 to 95°]. O has 2 Bi at 2.10 Å (99° apart) and 1 Sr at 2.50 Å. The shortest Bi–Bi distance is 3.19 Å.", "Formation energy: −1.639 eV per atom, from fcc Sr (space group Fm-3m), rhombohedral Bi (space group R-3m) and O₂ molecules.", "Magnetism: no moments survive from a start with parallel spins.", "Band gap (LDA): 1.35 eV, indirect, from a point near k = (0.34, 0.33, 0.25) to Γ. The least direct gap is 1.65 eV, at Γ. Here k is in the reciprocal axes of the conventional cell."]}, "run_times": {"this_calculation": ["LDA single point, 2 runs (9 atoms): 5 s (81 k-points, spin-polarised) and 5 s (7×7×7 k-mesh) on 4 vCPUs (AMD EPYC).", "LDA relaxation (9 atoms, 81 k-points, 6 steps): 6 s on 4 vCPUs (AMD EPYC).", "LDA single point with band energies, 3 runs (9 atoms, 80 k-points): from 3 s (bands at 21 k-points) to 6 s (bands at 66 k-points) on 4 vCPUs (AMD EPYC), summing to 13 s.", "Together these used 1.9 vCPU-minutes."]}}